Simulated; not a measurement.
{"material": "amorphous In₇₉Ga₂₁ oxide", "family": "amorphous oxide semiconductors", "design": {"base": "In", "second": "Ga", "second_percent": 21, "third": null, "third_percent": 0, "fourth": null, "fourth_percent": 0}, "nominal_atomic_percent": {"Ga": 8.4, "In": 31.6, "O": 60.0}, "method": "One cell of this glass, which learned potentials quenched from the melt and DFT then relaxed. One cell's values scatter about the glass's. Springs kept the hot anions from pairing. So fast a quench leaves more disorder than a real glass has, and the composition may really crystallise or unmix. VASP then calculated the cells in r²SCAN+rVV10 at one k-point, without spin. A cell counts as relaxed if no force is over 0.15 eV/Å. A learned potential proposes how the ions follow a strain or a field, and directions in which it slides are pinned. That can leave one cell's modulus a fifth too high. The moduli are Voigt's averages, an upper bound. Neighbours are counted within 1.32 times the cation's usual distance to its three nearest anions, and their means are over the cations. The mean bond length averages each kind of bond's median. The formation energy is from the elements' crystals and molecules, whose runs had their own cutoff and k-meshes, with no correction. The electrons' responses are plain r²SCAN's. The spectrum is of independent electrons on a finer mesh, with the empty bands raised by HSE06's shift. Tauc's line is fitted where α is 30,000 to 200,000 per cm, and no gap is given where it ends well below the cells' lowest transitions. The index is at 633 nm, from ε∞ in a finite field, with that spectrum's dispersion.", "check_against_measurements": {"summary": "Against measurements on dense films and bulk glasses of oxides and oxynitrides, this method's mean error, and its root-mean-square error in a change, were: density 1% low and 5% (45 cases); Young's modulus 18% low and 21% (29 cases); index 1% high and 3% (34 cases); dielectric constant κ 3% low and 37% (76 cases); Tauc gap 13% low and 23% (31 cases, and 1 with no value). Over amorphous materials of all sorts, they were 1% high and 2% for 50 bond lengths, and 1% high and 13% for 53 coordination numbers. No formation energy or thermal conductivity was compared.", "properties": {"density": {"bar": "met", "least_change_taken_as_resolved": "12%"}, "Young's modulus": {"bar": "missed, with an error in a change of 21% (23% among films), against a bar of 11% and 64% for predicting no change", "least_change_taken_as_resolved": "26%"}, "refractive index": {"bar": "missed, with an error in a change of 4.1% among films, against a bar of 3.5% and 19% for predicting no change", "least_change_taken_as_resolved": "7%"}, "dielectric constant κ": {"bar": "missed, with an error in a change of 37% (45% among films), against a bar of 15% and 90% for predicting no change", "least_change_taken_as_resolved": "57%"}, "mean bond length": {"bar": "missed, with an error in a change of 2.7% among films, against a bar of 2% and 22% for predicting no change", "least_change_taken_as_resolved": "4%"}, "mean coordination number": {"bar": "missed, with an error in a change of 13% (15% among films), against a bar of 10% and 69% for predicting no change", "least_change_taken_as_resolved": "17%"}}}, "atoms_in_the_cell": {"Ga": 8, "In": 32, "O": 60}, "density_g_per_cm3": 6.649, "youngs_modulus_gpa": 113.489, "mean_coordination": 5.4, "mean_bond_length_angstrom": 2.116, "formation_energy_ev_per_atom": -1.843, "static_dielectric_constant": 18.59, "bulk_modulus_gpa": 114.638, "shear_modulus_gpa": 42.505, "hse06_gap_between_levels_at_gamma_ev": 2.317, "failures": [], "structure_from_the_learned_potential": {"cubic_cell_side_angstrom": 10.906, "positions_angstrom": {"Ga": [[3.236, 6.08, 4.836], [10.666, 2.476, 3.242], [10.251, 0.2, 5.805], [10.057, 5.184, 5.286], [4.856, 9.576, 3.35], [0.809, 8.907, 9.988], [3.424, 9.927, 10.515], [3.746, 1.869, 10.732]], "In": [[3.82, 8.692, 7.604], [3.228, 6.866, 10.671], [2.211, 3.103, 5.046], [8.429, 5.035, 2.766], [2.533, 0.77, 7.725], [6.067, 1.486, 8.824], [6.425, 7.682, 9.224], [1.657, 6.097, 7.628], [8.459, 7.214, 0.34], [1.623, 8.768, 4.816], [9.011, 10.878, 8.974], [9.701, 7.478, 7.595], [10.145, 9.952, 1.542], [8.898, 8.175, 3.887], [5.625, 6.636, 2.353], [8.618, 2.259, 0.621], [7.857, 0.411, 3.711], [5.568, 2.461, 2.963], [8.252, 2.764, 5.91], [7.918, 4.525, 8.558], [0.099, 4.583, 10.788], [0.483, 6.977, 2.234], [4.259, 4.157, 7.943], [7.214, 9.348, 6.399], [2.666, 4.357, 1.869], [5.831, 4.42, 0.298], [5.141, 0.837, 5.815], [10.875, 2.898, 7.973], [0.815, 1.427, 0.054], [2.939, 0.734, 2.814], [6.504, 10.401, 0.884], [6.541, 6.138, 5.828]], "O": [[9.967, 6.293, 3.702], [0.222, 3.886, 4.522], [10.873, 8.862, 3.227], [2.301, 1.983, 9.524], [2.348, 9.925, 8.938], [2.749, 7.492, 6.274], [9.711, 1.125, 7.358], [4.365, 2.087, 7.437], [10.191, 2.586, 10.004], [1.573, 5.89, 0.801], [6.447, 6.416, 0.002], [4.921, 3.151, 9.812], [3.204, 4.495, 3.795], [5.812, 7.957, 7.243], [8.209, 9.749, 2.347], [8.392, 6.542, 8.964], [10.724, 10.505, 10.193], [1.374, 2.104, 6.693], [4.442, 8.438, 9.684], [3.083, 9.767, 3.73], [7.184, 1.401, 1.921], [7.703, 3.852, 10.523], [0.018, 6.471, 6.294], [5.051, 6.584, 4.441], [9.492, 4.157, 6.99], [2.576, 0.418, 0.747], [10.301, 1.052, 1.638], [8.141, 7.469, 5.768], [9.255, 3.243, 2.371], [3.99, 1.898, 4.371], [4.028, 2.749, 1.448], [2.226, 8.625, 0.315], [8.696, 9.203, 7.909], [2.042, 7.01, 3.723], [1.054, 3.23, 1.225], [3.387, 5.875, 8.875], [8.082, 4.745, 4.926], [4.838, 0.329, 10.32], [2.918, 4.782, 6.346], [9.661, 5.654, 1.01], [9.558, 1.543, 4.612], [5.255, 8.618, 1.851], [0.571, 7.621, 8.745], [4.21, 5.637, 1.119], [6.355, 4.403, 2.372], [7.498, 8.984, 10.52], [10.431, 8.172, 0.541], [0.74, 10.046, 6.135], [6.106, 10.014, 4.64], [7.626, 0.827, 10.218], [6.724, 1.911, 4.734], [7.689, 7.015, 2.499], [1.352, 1.668, 3.651], [7.343, 2.716, 7.764], [0.683, 4.662, 8.826], [6.089, 5.173, 7.59], [3.668, 10.423, 6.522], [5.005, 0.283, 2.372], [6.459, 0.1, 7.339], [8.839, 10.005, 5.11]]}}, "structure_relaxed_by_dft": {"cubic_cell_side_angstrom": 10.904, "positions_angstrom": {"Ga": [[3.244, 6.073, 4.834], [10.663, 2.468, 3.245], [10.256, 0.206, 5.823], [10.066, 5.186, 5.284], [4.861, 9.565, 3.347], [0.801, 8.909, 9.989], [3.42, 9.922, 10.52], [3.73, 1.872, 10.718]], "In": [[3.822, 8.676, 7.604], [3.212, 6.866, 10.669], [2.228, 3.09, 5.049], [8.426, 5.045, 2.764], [2.512, 0.743, 7.696], [6.058, 1.492, 8.821], [6.398, 7.654, 9.224], [1.666, 6.092, 7.624], [8.455, 7.224, 0.335], [1.622, 8.753, 4.825], [8.985, 10.871, 8.978], [9.706, 7.457, 7.6], [10.144, 9.954, 1.55], [8.901, 8.176, 3.892], [5.625, 6.642, 2.348], [8.605, 2.265, 0.63], [7.853, 0.411, 3.713], [5.565, 2.476, 2.979], [8.251, 2.774, 5.916], [7.911, 4.526, 8.574], [0.094, 4.586, 10.789], [0.491, 6.986, 2.232], [4.26, 4.149, 7.933], [7.23, 9.339, 6.406], [2.669, 4.363, 1.877], [5.798, 4.406, 0.311], [5.146, 0.828, 5.819], [10.883, 2.901, 7.978], [0.806, 1.431, 0.05], [2.937, 0.719, 2.816], [6.501, 10.398, 0.876], [6.538, 6.145, 5.838]], "O": [[9.972, 6.296, 3.692], [0.246, 3.891, 4.515], [10.884, 8.874, 3.238], [2.28, 1.968, 9.499], [2.339, 9.917, 8.936], [2.759, 7.484, 6.265], [9.708, 1.135, 7.375], [4.349, 2.077, 7.419], [10.173, 2.605, 10.01], [1.563, 5.888, 0.802], [6.445, 6.402, 0.01], [4.901, 3.155, 9.789], [3.247, 4.473, 3.796], [5.814, 7.957, 7.235], [8.202, 9.75, 2.333], [8.39, 6.543, 8.97], [10.713, 10.515, 10.192], [1.36, 2.095, 6.679], [4.434, 8.431, 9.688], [3.076, 9.746, 3.722], [7.18, 1.417, 1.936], [7.66, 3.827, 10.522], [0.041, 6.489, 6.279], [5.057, 6.598, 4.441], [9.497, 4.174, 7.002], [2.57, 0.427, 0.748], [10.298, 1.059, 1.648], [8.153, 7.458, 5.777], [9.273, 3.267, 2.356], [3.987, 1.881, 4.37], [4.067, 2.782, 1.42], [2.214, 8.625, 0.339], [8.743, 9.209, 7.883], [2.04, 6.99, 3.715], [1.079, 3.225, 1.208], [3.396, 5.876, 8.869], [8.077, 4.748, 4.928], [4.837, 0.329, 10.308], [2.92, 4.771, 6.343], [9.64, 5.652, 0.993], [9.552, 1.552, 4.62], [5.248, 8.616, 1.826], [0.579, 7.604, 8.75], [4.198, 5.652, 1.125], [6.35, 4.418, 2.386], [7.484, 8.983, 10.497], [10.425, 8.174, 0.544], [0.778, 10.072, 6.145], [6.123, 10.0, 4.641], [7.611, 0.83, 10.226], [6.718, 1.909, 4.748], [7.686, 7.032, 2.507], [1.356, 1.657, 3.657], [7.312, 2.736, 7.753], [0.711, 4.655, 8.83], [6.079, 5.2, 7.613], [3.685, 10.402, 6.518], [5.003, 0.281, 2.364], [6.486, 0.1, 7.345], [8.852, 10.004, 5.109]]}}, "run_times": ["melt and quench on the learned potential PET-MAD-S 1.6, 4 runs (100 atoms): 2,100 to 4,160 s each on 16 vCPUs (AMD EPYC, Intel Xeon).", "r²SCAN+rVV10 relaxation in VASP, 6 runs (100 atoms): 2,645 to 6,999 s each on 16 vCPUs (AMD EPYC, Intel Xeon).", "r²SCAN response to a field in VASP, 4 runs (100 atoms): 1,971 to 5,122 s each on 16 vCPUs (AMD EPYC).", "r²SCAN+rVV10 force constants in VASP, 4 runs (100 atoms): 1,336 to 2,499 s each on 16 vCPUs (AMD EPYC).", "r²SCAN+rVV10 elastic constants in VASP, 6 runs (100 atoms): 1,823 to 3,270 s each on 16 vCPUs (AMD EPYC, Intel Xeon).", "HSE06 levels in VASP, 4 runs (100 atoms): 212 to 392 s each on 16 vCPUs (AMD EPYC, Intel Xeon).", "r²SCAN optical spectrum in VASP, 4 runs (100 atoms): 1,193 to 2,923 s each on 16 vCPUs (AMD EPYC, Intel Xeon).", "melt and quench on the learned potential PET-MAD-S 1.6 (with VASP's single points, to correct its pressure), 2 runs (100 atoms): 2,698 to 4,990 s each on 16 vCPUs (AMD EPYC)."]}